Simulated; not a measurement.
{"formula": "BaPdCu", "space_group": "P-6m2", "property": "electric field gradients and quadrupole couplings", "method": {"name": "r²SCAN", "program": "our DFT code", "known_error": "In our tests on 74 crystals, 83 quadrupole couplings of various elements lay typically 10% from the measured ones, and within 25% four times in five, though small ones can be far off."}, "notes": ["The gradients are for atoms at rest. Vzz is the tensor's principal value of largest size. A coupling is the size of eQVzz/h, for the isotope's tabulated quadrupole moment Q (Stone, IAEA, INDC(NDS)-0833, 2021).", "The gradient at Pd is what is left of large parts that cancel. In our repeats of gradients over 0.3 × 10²¹ V/m² that passed our other checks, our DFT code's and VASP's sizes differed by over a quarter at 3 of 36 sites of Pd and 12 of 55 of Pt."], "caution": "Some of these results are doubtful; see the notes after them.", "values": {"sites": {"Ba": {"Vzz_1e21_V_per_m2": -9.47, "asymmetry": 0.0, "isotope": "137Ba", "quadrupole_coupling_size_MHz": 54.1, "highest_NQR_line_MHz": 27.0}, "Pd": {"Vzz_1e21_V_per_m2": 7.7, "asymmetry": 0.0, "isotope": "105Pd", "quadrupole_coupling_size_MHz": 123, "highest_NQR_line_MHz": 36.9}, "Cu": {"Vzz_1e21_V_per_m2": 5.89, "asymmetry": 0.0, "Vzz_axis": "along c", "isotope": "63Cu", "quadrupole_coupling_size_MHz": 31.3, "highest_NQR_line_MHz": 15.7}}}, "structure": {"cell": {"a": 4.398, "c": 4.489}, "sites": [["Ba", "1a", 0, 0, 0], ["Pd", "1d", "1/3", "2/3", 0.5], ["Cu", "1f", "2/3", "1/3", 0.5]], "relaxed_in": "r²SCAN", "starting_structure": "a calculated one from the Alexandria database"}, "ground_state": {"method": "r²SCAN", "program": "our DFT code", "energy_above_hull_meV_per_atom": 65, "magnetic_order": "none"}, "notes_on_the_results": {"notes": ["By Löwdin's projections, Cu's d orbitals hold 9.78 electrons, and dxy + dx²−y² − (dxz + dyz)/2 − dz² is −0.02, with z along the axis of Vzz. These counts move charge from anions to cations, so they compare only between sites with like neighbours, and to about 0.03 electron. A positive imbalance makes Vzz more positive, but uneven p orbitals, which aren't counted, often outweigh it.", "At Ba and Pd, a coarser mesh of k-points may change the gradient by up to a quarter, or by 0.04 × 10²¹ V/m² where it is small."]}, "run_times": {"this_property": ["Our DFT code, r²SCAN single point with electric field gradients (3 atoms, 16,900 k-points): 23 s on 16 vCPUs (AMD EPYC).", "Our DFT code, r²SCAN single point with electric field gradients (3 atoms, 6,498 k-points): 31 s on 4 vCPUs (AMD EPYC).", "Our DFT code, r²SCAN single point (3 atoms, 15×15×15 k-mesh): 20 s on 4 vCPUs (AMD EPYC).", "Together these used 9.5 vCPU-minutes."]}}